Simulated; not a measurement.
{"formula": "Ni5SnSb", "space_group": "P4/mmm", "property": "relaxed structure and formation energy", "method": {"name": "r²SCAN", "program": "dft", "known_error": "On alloys and other crystals with few anions or none in our tests, it missed measured formation enthalpies by 0.05 eV per atom and volumes by 1.5% on average. Its competing phases and elements may have used any of our builds. Put on one zero, their energies agreed within 0.13 meV per atom in nine of ten, but about one magnetic run in fifty ended in another state."}, "notes": ["A learned potential took the relaxation's first steps, and DFT finished it. No distortion of lower symmetry was looked for, except any that an order of spins or orbitals brings, so the crystal may be unstable against one.", "The values with spin–orbit coupling rest on a further run, with no atom moved. All the others leave it out.", "The hull is built from a list of measured and predicted phases of these elements, in the same method. Most of those were relaxed by a learned potential and then loosely by DFT, which in a few left the potential's cell as it was.", "In our tests the cohesive energies of 22 transition metals missed by 0.4 eV per atom on average, and a compound carries its elements' errors in proportion.", "The states at the Fermi level are averaged over about 0.1 eV.", "A label such as Ni1 counts that element's sites, in the structure's order.", "The formation energy is relative to ferromagnetic fcc Ni, grey Sn and rhombohedral Sb.", "Our list of phases has no other structure of this formula, so none was compared.", "r²SCAN puts grey tin, the reference for Sn, about 0.1 eV per atom too far below white tin, the metal (against the real difference in Mehl et al., arXiv:2010.07168). So a metal's formation energy can be about 0.1 eV too high for each Sn atom, as our fit to measured intermetallics also finds, with a wide scatter. That changes its energy above the hull only where elemental Sn is a competing phase."], "values": {"formation_energy_eV_per_atom": -0.089, "energy_above_hull_meV_per_atom": 61, "cohesive_energy_eV_per_atom": 4.24, "band_gap_eV": 0.0, "states_at_fermi_level_per_eV_per_atom": 0.5, "unenhanced_sommerfeld_coefficient_mJ_per_K2_per_mol_of_atoms": 1.17, "density_g_per_cm3": 9.12, "volume_Å3_per_atom": 13.89, "magnetic_order": "none", "formation_energy_with_spin_orbit_eV_per_atom": -0.087, "band_gap_with_spin_orbit_eV": 0.0, "states_at_fermi_level_with_spin_orbit_per_eV_per_atom": 0.5, "dimensions_of_bonding": 3, "is_polar": false, "nearest_neighbours_Å": {"Ni–Sb": 2.53, "Ni–Ni": 2.59, "Ni–Sn": 2.59}, "neighbours": {"Ni1": "8 Ni at 2.59 Å and 4 Sn at 2.63 Å [cuboctahedron]", "Ni2": "2 Sb at 2.53 Å, 6 Ni (2 at 2.59 and 4 at 2.63 Å) and 2 Sn at 2.59 Å", "Sn": "12 Ni (8 at 2.59 and 4 at 2.63 Å) [cuboctahedron]", "Sb": "8 Ni at 2.53 Å [distorted cube]"}, "shortest_distances_of_other_pairs_Å": {"Sn–Sn": 3.72, "Sb–Sb": 3.72}, "lowest_mixture_of_other_formulas": [{"formula": "Ni3Sn2", "space_group": "Pnma", "share_of_atoms": 0.357, "formation_energy_eV_per_atom": -0.215, "structure_is_from": "the Materials Project"}, {"formula": "Ni", "share_of_atoms": 0.357}, {"formula": "NiSb", "space_group": "P6_3/mmc", "share_of_atoms": 0.286, "formation_energy_eV_per_atom": -0.255, "structure_is_from": "the Materials Project"}], "energy_above_that_mixture_meV_per_atom": 61}, "structure": {"cell": {"a": 3.716, "c": 7.037}, "sites": [["Ni", "1a", 0, 0, 0], ["Ni", "4i", 0, 0.5, 0.2564], ["Sn", "1c", 0.5, 0.5, 0], ["Sb", "1b", 0, 0, 0.5]], "relaxed_in": "r²SCAN", "before_relaxation": {"source": "a calculated one from the Open Quantum Materials Database", "space_group": "P4/mmm", "cell": {"a": 3.77, "c": 6.968}, "sites": [["Ni", "1a", 0, 0, 0], ["Ni", "4i", 0, 0.5, 0.2587], ["Sn", "1c", 0.5, 0.5, 0], ["Sb", "1b", 0, 0, 0.5]]}}, "notes_on_the_results": {"notes": ["No lower state came from starting with parallel spins."]}, "run_times": {"relaxation_and_ground_state": ["The learned potential PET-OMat, first guess at the structure, which DFT may not use (7 atoms): 13 s on 4 vCPUs (Intel Xeon).", "r²SCAN single point, 5 runs (7 atoms): from 9 s (384 k-points, light settings) to 15 s (968 k-points) on 4 vCPUs (AMD EPYC), summing to 62 s.", "r²SCAN relaxation (7 atoms, 384 k-points, 7 steps): 20 s on 4 vCPUs (AMD EPYC).", "r²SCAN single point with band energies (7 atoms, 486 k-points, bands at 214 k-points): 24 s on 4 vCPUs (AMD EPYC).", "r²SCAN single point with density of states (7 atoms, 216 k-points, 1,728-point k-mesh for the density of states): 18 s on 4 vCPUs (AMD EPYC).", "r²SCAN+SOC single point with density of states (7 atoms, 216 k-points, 1,728-point k-mesh for the density of states): 18 s on 16 vCPUs (AMD EPYC).", "Together these used 14 vCPU-minutes."]}}